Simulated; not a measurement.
{"formula": "PtSeS", "space_group": "P3m1", "property": "Seebeck coefficient against doping and temperature", "of": {"carriers": "electrons"}, "method": {"name": "Boltzmann equation at a constant relaxation time, on r²SCAN's bands with spin–orbit coupling and without rVV10", "program": "The DFT code and BoltzTraP2 26.3.1", "known_error": "In our tests on 18 doped crystals with gaps under 1 eV in r²SCAN, it missed 76 measured coefficients by 24 μV/K in the median, and nine in ten by under 100."}, "notes": ["BoltzTraP2 interpolated the bands from 561 k-points that symmetry leaves distinct, and misses further points near the edges by about 1 meV.", "Each mass is that of one parabolic band with as many electrons and the same conductivity or Seebeck coefficient. Those are of the electrons alone, and count the undoped crystal's own among them.", "The values without an axis are for grains of all orientations side by side.", "While one sign of carrier conducts, the coefficient depends on how the relaxation time changes with energy, and not on its length. The second set of values has scattering in proportion to the density of states, which in doped crystals missed measurements by more, nearly always falling short, and sometimes had the wrong sign.", "Doping only moves the Fermi level in the static crystal's bands, which is crude at 10²¹ per cm³. Phonon drag and polarons are left out, and whether the crystal can be so doped or so heated isn't calculated."], "caution": "Some of these results are doubtful; see the notes after them.", "structure": {"cell": {"a": 3.641, "c": 5.179}, "sites": [["Pt", "1a", 0, 0, 0], ["Se", "1b", "1/3", "2/3", 0.256], ["S", "1c", "2/3", "1/3", 0.7678]], "relaxed_in": "r²SCAN+rVV10", "starting_structure": "a calculated one from the Materials Project"}, "values": {"net_doping_per_cm3": [1e+18, 1e+19, 1e+20, 1e+21], "seebeck_coefficient_microvolt_per_K": {"300 K": [-505, -330, -166, -87], "600 K": [-170, -313, -288, -145], "900 K": [-116, -149, -290, -183]}, "seebeck_coefficient_with_scattering_by_density_of_states_microvolt_per_K": {"300 K": [-383, -213, -79, -26], "600 K": [-60, -179, -162, -66], "900 K": [11, -13, -150, -105]}, "seebeck_coefficient_by_axis_microvolt_per_K": {"a": {"300 K": [-513, -332, -168, -89], "600 K": [-207, -336, -291, -146], "900 K": [-126, -160, -296, -184]}, "c": {"300 K": [-491, -325, -163, -84], "600 K": [-113, -276, -282, -141], "900 K": [-98, -131, -280, -180]}}, "conductivity_over_relaxation_time_1e18_per_ohm_m_s": {"300 K": [0.076, 0.74, 7.2, 61], "600 K": [0.78, 1.1, 6.5, 58], "900 K": [3.9, 4.0, 7.2, 55]}, "conductivity_over_relaxation_time_by_axis_1e18_per_ohm_m_s": {"a": {"300 K": [0.072, 0.7, 7.0, 60], "600 K": [0.71, 1.0, 6.4, 58], "900 K": [3.7, 3.8, 7.0, 55]}, "c": {"300 K": [0.085, 0.81, 7.8, 62], "600 K": [0.93, 1.2, 6.9, 59], "900 K": [4.2, 4.3, 7.5, 56]}}, "undoped_seebeck_coefficient_microvolt_per_K": {"300 K": -223, "600 K": -146, "900 K": -112}, "undoped_seebeck_coefficient_with_scattering_by_density_of_states_microvolt_per_K": {"300 K": -215, "600 K": -41, "900 K": 14}, "undoped_seebeck_coefficient_by_axis_microvolt_per_K": {"a": {"300 K": -343, "600 K": -184, "900 K": -122}, "c": {"300 K": -74, "600 K": -89, "900 K": -94}}, "undoped_conductivity_over_relaxation_time_1e18_per_ohm_m_s": {"300 K": 0.017, "600 K": 0.77, "900 K": 3.9}, "undoped_conductivity_over_relaxation_time_by_axis_1e18_per_ohm_m_s": {"a": {"300 K": 0.014, "600 K": 0.69, "900 K": 3.7}, "c": {"300 K": 0.023, "600 K": 0.92, "900 K": 4.2}}, "undoped_carriers_of_each_sign_per_cm3": {"300 K": 1.5e+17, "600 K": 7.3e+18, "900 K": 3.9e+19}, "fermi_level_above_the_conduction_band_bottom_eV": {"300 K": [-0.07, -0.01, 0.07, 0.21], "600 K": [-0.12, -0.09, 0.02, 0.18], "900 K": [-0.14, -0.13, -0.05, 0.15]}, "conductivity_mass_in_electron_masses": {"300 K": [0.38, 0.38, 0.39, 0.47], "600 K": [0.43, 0.43, 0.43, 0.48], "900 K": [0.47, 0.47, 0.48, 0.51]}, "seebeck_mass_in_electron_masses": {"300 K": [1.2, 1.3, 1.5, 3.1], "600 K": [2.0, 2.1, 2.2, 2.9], "900 K": [2.5, 2.5, 2.5, 2.8]}, "highest_power_factor_over_relaxation_time_1e10_W_per_m_K2_s": {"300 K": 46, "600 K": 120, "900 K": 180}, "doping_at_that_power_factor_per_cm3": {"300 K": 1e+21, "600 K": 1e+21, "900 K": 1e+21}, "seebeck_coefficient_at_that_power_factor_microvolt_per_K": {"300 K": -87, "600 K": -145, "900 K": -183}, "with_a_coefficient_of_at_least_100_microvolt_per_K": {"highest_power_factor_over_relaxation_time_1e10_W_per_m_K2_s": {"300 K": 40}, "doping_at_that_power_factor_per_cm3": {"300 K": 6e+20}, "seebeck_coefficient_at_that_power_factor_microvolt_per_K": {"300 K": -100}}, "gap_of_these_bands_eV": 0.26}, "ground_state": {"method": "r²SCAN+rVV10", "program": "dft", "energy_above_hull_meV_per_atom": 11, "magnetic_order": "none"}, "notes_on_the_results": {"notes": ["The undoped crystal's own electrons and holes change the coefficient by 10 μV/K or more up to 10¹⁸ per cm³ at 300 K, up to 10¹⁹ at 600 K and up to 10²⁰ at 900 K, and the second set's often at heavier doping and lower temperature too. Those values hang on the gap, and on giving electrons and holes the same relaxation time. r²SCAN usually makes a gap too narrow. HSE06 gives these bands a gap of 0.58 eV.", "The bands have a gap of 0.26 eV, against a gap of 0.26 eV without spin–orbit coupling.", "Within 0.3 eV of their bottom, the conduction bands have minima at K (2 valleys, in one spin–orbit branch), at a point near k = (0, 0.28, 0.31) (6 valleys, in one spin–orbit branch, 0.03 eV higher), at a point near k = (0, 0.28, 0.29) (6 valleys, in one spin–orbit branch, 0.04 eV higher), at K (2 valleys, in one spin–orbit branch, 0.13 eV higher) and further off at other points. Here k is in the reciprocal axes of the conventional cell. Valleys with a barrier of under 15 meV between them count as one. Where the coupling parts the spins, a valley that is named for a point may lie beside it.", "The undoped values hang on the gap, and the coefficient above all on the assumption that electrons and holes have the same relaxation time. At 900 K the two sets disagree even in its sign, so the bands alone don't settle it.", "The highest power factor is sought among the dopings of 10¹⁷ to 10²¹ per cm³ that give the coefficient the carriers' own sign, and leave the Fermi level within 0.5 eV of the gap. At 300, 600 and 900 K it is still rising at one of those limits. At 300 K its coefficient is under 100 μV/K in size, so the carriers' own conduction of heat would leave a poor thermoelectric.", "The remaining notes are on the crystal's structure and ground state.", "In r²SCAN+rVV10, a gap as narrow as this crystal's is often half the real one, or less."]}, "run_times": {"this_property": ["r²SCAN single point, 2 runs (3 atoms): 6 s (240 k-points) and 9 s (700 k-points) on 4 vCPUs (AMD EPYC).", "r²SCAN single point with band energies, 3 runs (3 atoms, 450 k-points): from 7 s (bands at 31 k-points) to 10 s (bands at 232 k-points) on 4 vCPUs (AMD EPYC), summing to 25 s.", "r²SCAN+SOC single point with band energies (3 atoms, 384 k-points, bands at 80 k-points): 21 s on 4 vCPUs (Intel Xeon).", "r²SCAN+SOC single point with band energies, 2 runs (3 atoms, 384 k-points): 10 s (bands at 258 k-points) and 13 s (bands at 263 k-points) on 16 vCPUs (AMD EPYC).", "BoltzTraP2, band interpolation and Boltzmann transport (3 atoms, 8 bands, 561 irreducible k-points): 12 s on 4 vCPUs (Intel Xeon).", "BoltzTraP2, band interpolation and search for valleys (3 atoms, 8 bands, 561 irreducible k-points): 8 s on 4 vCPUs (Intel Xeon).", "Together these used 12 vCPU-minutes."]}}